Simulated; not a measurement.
{"formula": "La2PI2", "space_group": "P-3m1", "property": "one free layer's structure and bands, and the energy to peel it off the crystal", "method": {"name": "r²SCAN+rVV10", "program": "dft", "known_error": "In our tests its exfoliation energies lay within the wide scatter of measurements for three crystals and 35% under the one measurement for a fourth, and of gapless layers only graphene has been compared, whose work function it put 0.3 eV too low."}, "notes": ["The layer's values leave out spin–orbit coupling.", "The shortest contact between the crystal's layers is I–I.", "The layer was relaxed with about 14 Å of vacuum between its images, keeping its symmetry, and wasn't tested for distortions or unstable vibrations. Its cell is converged to about 0.3% by its stress, with any steps made between relaxations in fixed cells.", "The space group and the ground state are the bulk crystal's, as are the sizes of the errors in the later notes, though their warnings about the method hold for the layer too."], "caution": "Some of these results are doubtful; see the notes after them.", "values": {"exfoliation_energy_meV_per_Å2": 13.6, "exfoliation_energy_meV_per_atom": 44, "exfoliation_energy_from_a_better_stacking_meV_per_Å2": 13.9, "layer_band_gap_eV": 0.0, "layer_states_at_fermi_level_per_eV_per_atom": 0.36, "layer_work_function_eV": 4.29, "layer_magnetic_order": "none", "layer_thickness_between_outermost_nuclei_Å": 7.5, "layer_strain_when_freed_percent": 0.0, "layer_spacing_in_the_crystal_Å": 10.91, "shortest_contact_between_layers_Å": 4.24}, "structure": {"free_layer": {"layer_group_in_its_standard_setting": "p-3m1", "cell": {"a": 4.321, "b": 4.321, "gamma": 120.0}, "columns": ["element", "x", "y", "height_Å"], "atoms": [["La", 0.3333, 0.6667, -1.615], ["La", 0.6667, 0.3333, 1.615], ["P", 0.0, 0.0, 0.0], ["I", 0.6667, 0.3333, -3.75], ["I", 0.3333, 0.6667, 3.75]], "relaxed_in": "r²SCAN+rVV10"}, "bulk_crystal": {"cell": {"a": 4.321, "c": 10.914}, "sites": [["La", "2d", "1/3", "2/3", 0.1479], ["P", "1a", 0, 0, 0], ["I", "2d", "1/3", "2/3", 0.6569]], "relaxed_in": "r²SCAN+rVV10", "starting_structure": "a calculated one from the Materials Project"}}, "ground_state": {"method": "r²SCAN+rVV10", "program": "dft", "energy_above_hull_meV_per_atom": 0, "magnetic_order": "none"}, "notes_on_the_results": {"notes": ["By an estimate from runs of rigid layers, the crystal would gain 0.3 meV/Å² by sliding its layers to another stacking."]}, "run_times": {"this_property": ["r²SCAN+rVV10 single point, 7 runs (5 atoms): from 10 s (169 k-points, spin-polarised, cell with vacuum) to 25 s (1,014 k-points) on 4 vCPUs (AMD EPYC), summing to 1.9 min.", "r²SCAN+rVV10 single point (5 atoms, 1,014 k-points): 18 s on 16 vCPUs (AMD EPYC).", "r²SCAN+rVV10 relaxation in a fixed cell (5 atoms, 169 k-points, cell with vacuum, 3 steps): 8 s on 16 vCPUs (AMD EPYC).", "r²SCAN+rVV10 single point with band energies (5 atoms, 169 k-points, bands at 99 k-points, cell with vacuum): 9 s on 16 vCPUs (AMD EPYC).", "Together these used 17 vCPU-minutes."]}}